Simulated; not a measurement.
{"formula": "Y4GeTe2S", "space_group": "P2/m", "property": "relaxed structure and formation energy", "method": {"name": "r²SCAN+rVV10", "program": "dft"}, "notes": ["A learned potential took the relaxation's first steps, and DFT finished it. No distortion of lower symmetry was looked for, except any that an order of spins or orbitals brings, so the crystal may be unstable against one.", "The values with spin–orbit coupling rest on a further run, with no atom moved. All the others leave it out.", "The hull is built from a list of measured and predicted phases of these elements, in the same method. Most of those were relaxed by a learned potential and then loosely by DFT, which in a few left the potential's cell as it was.", "In our tests the cohesive energies of 22 transition metals missed by 0.4 eV per atom on average, and a compound carries its elements' errors in proportion.", "The states at the Fermi level are averaged over about 0.1 eV.", "A label such as Y1 counts that element's sites, in the structure's order.", "Our list of phases has no other structure of this formula, so none was compared."], "structure": {"cell": {"a": 7.154, "b": 4.154, "c": 7.416, "beta": 108.95}, "sites": [["Y", "2m", 0.2621, 0, 0.7872], ["Y", "2n", 0.2379, 0.5, 0.2171], ["Ge", "1a", 0, 0, 0], ["Te", "1f", 0, 0.5, 0.5], ["Te", "1g", 0.5, 0, 0.5], ["S", "1e", 0.5, 0.5, 0]], "relaxed_in": "r²SCAN+rVV10", "before_relaxation": {"source": "a calculated one from the Alexandria database", "space_group": "P2/m", "cell": {"a": 7.181, "b": 4.175, "c": 7.475, "beta": 108.98}, "sites": [["Y", "2m", 0.2627, 0, 0.788], ["Y", "2n", 0.2387, 0.5, 0.2168], ["Ge", "1a", 0, 0, 0], ["Te", "1f", 0, 0.5, 0.5], ["Te", "1g", 0.5, 0, 0.5], ["S", "1e", 0.5, 0.5, 0]]}}, "values": {"formation_energy_eV_per_atom": -1.712, "energy_above_hull_meV_per_atom": 14, "cohesive_energy_eV_per_atom": 5.4, "band_gap_eV": 0.0, "states_at_fermi_level_per_eV_per_atom": 0.35, "unenhanced_sommerfeld_coefficient_mJ_per_K2_per_mol_of_atoms": 0.82, "density_g_per_cm3": 5.7, "volume_Å3_per_atom": 26.05, "magnetic_order": "none", "formation_energy_with_spin_orbit_eV_per_atom": -1.708, "band_gap_with_spin_orbit_eV": 0.0, "states_at_fermi_level_with_spin_orbit_per_eV_per_atom": 0.35, "dimensions_of_bonding": 3, "is_polar": false, "nearest_neighbours_Å": {"Y–Ge": 2.82, "Y–S": 2.82, "Y–Te": 3.1}, "neighbours": {"Y1": "1 Ge at 2.82 Å, 2 S at 2.82 Å and 3 Te at 3.13 Å", "Y2": "2 Ge at 2.83 Å, 1 S at 2.84 Å and 3 Te (1 at 3.10 and 2 at 3.11 Å)", "Ge": "6 Y (2 at 2.82 and 4 at 2.83 Å) [octahedron, angles 86 to 94°]", "Te1": "6 Y (2 at 3.10 and 4 at 3.13 Å)", "Te2": "6 Y (4 at 3.11 and 2 at 3.13 Å)", "S": "6 Y (4 at 2.82 and 2 at 2.84 Å)"}, "shortest_distances_of_other_pairs_Å": {"Y–Y": 3.82}, "lowest_mixture_of_other_formulas": [{"formula": "Y3GeTe2", "space_group": "C2/m", "share_of_atoms": 0.6, "formation_energy_eV_per_atom": -1.526, "structure_is_by_analogy": true}, {"formula": "Y4GeS3", "space_group": "I4/mmm", "share_of_atoms": 0.2, "formation_energy_eV_per_atom": -2.073, "structure_is_by_analogy": true}, {"formula": "Y2TeS", "space_group": "P6_3/mmc", "share_of_atoms": 0.2, "formation_energy_eV_per_atom": -1.982, "structure_is_by_analogy": true}], "energy_above_that_mixture_meV_per_atom": 14}, "notes_on_the_results": {"notes": ["Through its 3 Te and 2 S, Y1 shares edges with 8 Y, and corners with 9 Y (Y–S/Te–Y 83 to 180°). Through its 3 Te and 1 S, Y2 shares edges with 5 Y, and corners with 10 Y (Y–S/Te–Y 83 to 180°). That count leaves out Ge.", "The formation energy is relative to hcp Y (ferromagnetic in r²SCAN+rVV10, unlike the real metal; the moments lower that metal by about 40 meV per Y atom), diamond Ge, trigonal Te and orthorhombic S₈.", "No lower state came from starting with parallel spins."], "on_the_method": {"known_error": "On compounds with a large volume per atom in our tests, it missed measured formation enthalpies by 0.06 eV per atom and volumes by 1.7% on average. Its competing phases and elements may have used any of our builds. Put on one zero, their energies agreed within 0.13 meV per atom in nine of ten, but about one magnetic run in fifty ended in another state."}}, "run_times": {"relaxation_and_ground_state": ["The learned potential PET-MAD, first guess at the structure, which DFT may not use (8 atoms): 21 s on 4 vCPUs (AMD EPYC).", "r²SCAN+rVV10 single point, 2 runs (8 atoms): 13 s (144 k-points, light settings) and 15 s (48 k-points, spin-polarised) on 4 vCPUs (AMD EPYC).", "r²SCAN+rVV10 single point, 3 runs (8 atoms): from 8 s (144 k-points, spin-polarised, light settings) to 10 s (420 k-points) on 16 vCPUs (AMD EPYC), summing to 26 s.", "r²SCAN+rVV10 relaxation (8 atoms, 200 k-points, 5 steps): 14 s on 16 vCPUs (AMD EPYC).", "r²SCAN+rVV10 single point with band energies (8 atoms, 240 k-points, bands at 324 k-points): 13 s on 16 vCPUs (AMD EPYC).", "r²SCAN+rVV10 single point with density of states (8 atoms, 96 k-points, 768-point k-mesh for the density of states): 8 s on 16 vCPUs (AMD EPYC).", "r²SCAN+rVV10+SOC single point with density of states (8 atoms, 96 k-points, 768-point k-mesh for the density of states): 29 s on 16 vCPUs (AMD EPYC).", "Together these used 27 vCPU-minutes."]}}